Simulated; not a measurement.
{"formula": "NaHS4", "space_group": "P-1", "property": "relaxed structure and formation energy", "method": {"name": "r²SCAN+rVV10", "program": "dft"}, "notes": ["A learned potential took the relaxation's first steps, and DFT finished it. No distortion of lower symmetry was looked for, except any that an order of spins or orbitals brings, so the crystal may be unstable against one.", "The hull is built from a list of measured and predicted phases of these elements, in the same method. Most of those were relaxed by a learned potential and then loosely by DFT, which in a few left the potential's cell as it was.", "A label such as S1 counts that element's sites, in the structure's order.", "The formation energy is relative to bcc Na, H₂ molecules and orthorhombic S₈.", "Our list of phases has no other structure of this formula, so none was compared.", "The gap in r²SCAN+rVV10 is typically 20 to 30% too narrow, by our tests."], "caution": "Some of these results are doubtful; see the notes after them.", "values": {"formation_energy_eV_per_atom": -0.343, "energy_above_hull_meV_per_atom": 67, "cohesive_energy_eV_per_atom": 2.97, "band_gap_eV": 1.31, "gap_is_direct": true, "least_direct_gap_eV": 1.31, "density_g_per_cm3": 1.87, "volume_Å3_per_atom": 22.51, "magnetic_order": "none", "dimensions_of_bonding": 3, "is_polar": false, "nearest_neighbours_Å": {"H–S": 1.35, "S–S": 1.97, "Na–S": 2.79}, "neighbours": {"Na": "6 S at 2.79 to 2.95 Å [1 more S at 3.43 Å]", "H": "1 S at 1.35 Å, facing 1 S at 2.92 Å (S–H···S 129°)", "S1": "1 H at 1.35 Å, 1 S at 2.11 Å and 1 Na at 2.91 Å", "S2": "1 S at 2.04 Å and 3 Na (1 at 2.79, 1 at 2.81 and 1 at 2.95 Å)", "S3": "1 S at 1.97 Å and 2 Na at 2.86 and 2.87 Å", "S4": "2 S at 1.97 and 2.04 Å (111° apart)"}, "shortest_distances_of_other_pairs_Å": {"Na–Na": 3.64}, "lowest_mixture_of_other_formulas": [{"formula": "NaSH", "space_group": "P2_1/m", "share_of_atoms": 0.5, "formation_energy_eV_per_atom": -0.82, "structure_is_from": "the Materials Project"}, {"formula": "S", "share_of_atoms": 0.5}], "energy_above_that_mixture_meV_per_atom": 67}, "structure": {"cell": {"a": 5.498, "b": 5.707, "c": 8.896, "alpha": 85.3, "beta": 78.61, "gamma": 81.26}, "sites": [["Na", "2i", 0.1919, 0.4759, 0.1473], ["H", "2i", 0.2446, 0.2806, 0.5309], ["S", "2i", 0.0367, 0.3224, 0.468], ["S", "2i", 0.3345, 0.4574, 0.8108], ["S", "2i", 0.2231, 0.9747, 0.1223], ["S", "2i", 0.4456, 0.0999, 0.8185]], "relaxed_in": "r²SCAN+rVV10", "before_relaxation": {"source": "a calculated one from the Alexandria database", "space_group": "P-1", "cell": {"a": 5.788, "b": 5.895, "c": 9.296, "alpha": 85.49, "beta": 83.98, "gamma": 83.7}, "sites": [["Na", "2i", 0.2306, 0.4887, 0.1546], ["H", "2i", 0.2397, 0.317, 0.5497], ["S", "2i", 0.0654, 0.34, 0.461], ["S", "2i", 0.2815, 0.4432, 0.8362], ["S", "2i", 0.2973, 0.9807, 0.1481], ["S", "2i", 0.3632, 0.0968, 0.8449]]}}, "notes_on_the_results": {"notes": ["The crystal's relaxation moved far from the starting structure.", "Through its 6 S, Na shares edges with 2 Na, and corners with 4 Na (Na–S–Na 158 to 170°).", "No moments survive from a start with parallel spins.", "The band gap is direct, at Γ. The conduction bands are as low at the zone-boundary point k = (0, 0, 0.5), to within 0.01 eV. Here k is in the reciprocal axes of the conventional cell."], "on_the_method": {"known_error": "On compounds with a large volume per atom in our tests, it missed measured formation enthalpies by 0.06 eV per atom and volumes by 1.7% on average. Its competing phases and elements may have used any of our builds. Put on one zero, their energies agreed within 0.13 meV per atom in nine of ten, but about one magnetic run in fifty ended in another state."}}, "run_times": {"relaxation_and_ground_state": ["The learned potential PET-MAD, first guess at the structure, which DFT may not use (12 atoms): 15 s on 4 vCPUs (AMD EPYC).", "r²SCAN+rVV10 single point, 2 runs (12 atoms): 4 s (36 k-points, spin-polarised) and 5 s (168 k-points) on 16 vCPUs (AMD EPYC).", "r²SCAN+rVV10 relaxation, 2 runs (12 atoms): 3 s (32 k-points, 2 steps) and 20 s (36 k-points, 15 steps) on 16 vCPUs.", "r²SCAN+rVV10 single point with band energies (12 atoms, 32 k-points, bands at 155 k-points): 8 s on 16 vCPUs (Intel Xeon).", "r²SCAN+rVV10 single point with band energies (12 atoms, 32 k-points, bands at 15 k-points): 11 s on 4 vCPUs (Intel Xeon).", "Together these used 12 vCPU-minutes."]}}